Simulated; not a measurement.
{"formula": "NiPd3", "space_group": "I4/mmm", "property": "optical response and colour of a metal", "method": {"name": "r²SCAN", "program": "dft", "known_error": "In our tests on 21 metals, its reflectance near 633 nm missed the measured one by 4 percentage points in the median, but by 19 to 28 in copper, TiN and AuAl₂, and in an earlier test by 38 in VN."}, "notes": ["The spectrum is that of independent particles, without local fields or spin–orbit coupling. The free electrons' damping isn't calculated, but taken as 0.1 eV. The transitions between bands are smeared by 0.1 eV, and their lifetimes, which would smooth peaks and dips, are left out.", "A reflectance is a flat surface's at normal incidence, and the colour is that of its mirror reflection in daylight. They and ε are means over polarisations. The film is free-standing and has that mean ε, and the sunlight is AM1.5G. The sphere is far smaller than the wavelength, and a value for a range is a mean over photon energy.", "These are the figures of the magnetic order that is given, and can change much with that order. The plasma energy and colour can be far off if the moments are false.", "The lowest plasmon is taken as the first energy at which ε₁ rises through zero with an ε₂ under 2, or under 5 if that zero is sharp. The strongest peak of energy loss can lie far higher.", "The remaining notes are on the crystal's structure and ground state.", "r²SCAN can give a metal moments that are too large, or that the real one lacks, and can choose the wrong order."], "values": {"unscreened_plasma_energy_of_free_electrons_eV": 5.66, "least_unscreened_plasma_energy_over_polarisations_eV": 5.41, "polarisation_of_plasmon_and_onset": "none, as they are those of the mean ε", "lowest_plasmon_eV": 7.82, "interband_onset_eV": null, "reflectance_percent": {"450 nm": 65, "550 nm": 69, "633 nm": 74, "650 nm": 74}, "permittivity_at_633_nm": {"ε1": -17, "ε2": 18}, "interband_ε2": {"0.5 eV": 107, "0.75 eV": 65, "1 eV": 47, "1.25 eV": 37, "1.5 eV": 30, "2 eV": 17, "3 eV": 10, "5 eV": 5.0}, "plasmonic_quality_−ε1/ε2_at_633_nm": 0.96, "colour_CIELAB": {"L*": 87, "a*": 2, "b*": 4, "C*": 4}, "sunlight_absorbed_by_an_opaque_piece_percent": 25, "daylight_through_a_10_nm_film_percent": 24, "width_of_hyperbolic_range_eV": 0.0, "absorption_of_a_small_sphere_in_water_um2_per_um3": {"400 to 700 nm": 15, "700 to 1350 nm": 2.8}, "mean_interband_ε2_from_800_to_2500_nm": 52}, "structure": {"cell": {"a": 3.829, "c": 7.647}, "sites": [["Ni", "2a", 0, 0, 0], ["Pd", "2b", 0, 0, 0.5], ["Pd", "4d", 0, 0.5, 0.25]], "relaxed_in": "r²SCAN", "starting_structure": "a calculated one from the Alexandria database"}, "ground_state": {"method": "r²SCAN", "program": "dft", "energy_above_hull_meV_per_atom": 44, "magnetic_order": "ferromagnetic"}, "notes_on_the_results": {"notes": ["The free electrons' plasma energy is 5.66 eV (5.8 across c and 5.4 along c). With the transitions between bands, the lowest plasmon lies at 7.82 eV, where the mean ε₁ rises through zero and ε₂, with the free electrons' part, is 1.8. By axis, the lowest plasmons are: 7.82 eV across c and 7.83 eV along c.", "The mean ε₂ of the transitions between bands is already over 1 at 0.3 eV, the lowest energy that is looked at, so no onset is given. A clear window, in which it stays under 1 just above the plasmon, is looked for only where the plasmon lies under 5 eV.", "The absorption of a small sphere of it in water has no strong, clear peak between 0.5 and 5 eV, but rises to 101 μm² per μm³ by 5 eV. The sphere's plasmon needs ε₁ near −3.5 and a small ε₂.", "The remaining notes are on the crystal's structure and ground state.", "The crystal lies 44 meV per atom above another structure of this formula, one built by analogy with a form of NiPdPt₂, in space group P4/mmm."]}, "run_times": {"this_property": ["r²SCAN single point with independent-particle optics (4 atoms, 3,456 k-points, 39 empty bands, spin-polarised): 29 min on 4 vCPUs (AMD EPYC)."]}}